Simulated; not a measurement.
{"formula": "Zn4TeSe2S", "space_group": "I-42m", "property": "Seebeck coefficient against doping and temperature", "of": {"carriers": "electrons"}, "method": {"name": "Boltzmann equation at a constant relaxation time, on r²SCAN's bands with spin–orbit coupling", "program": "The DFT code and BoltzTraP2 26.3.1"}, "notes": ["BoltzTraP2 interpolated the bands from 109 k-points that symmetry leaves distinct, and misses further points near the edges by about 1 meV.", "Each mass is that of one parabolic band with as many electrons and the same conductivity or Seebeck coefficient.", "The values without an axis are for grains of all orientations side by side.", "While one sign of carrier conducts, the coefficient depends on how the relaxation time changes with energy, and not on its length. The second set of values has scattering in proportion to the density of states, which in doped crystals missed measurements by more, nearly always falling short, and sometimes had the wrong sign.", "The highest power factor is sought among the dopings of 10¹⁷ to 10²¹ per cm³ that give the coefficient the carriers' own sign, and leave the Fermi level within 0.5 eV of the gap.", "Doping only moves the Fermi level in the static crystal's bands, which is crude at 10²¹ per cm³. Phonon drag and polarons are left out, and whether the crystal can be so doped or so heated isn't calculated.", "The remaining notes are on the crystal's structure and ground state.", "The gap in r²SCAN is typically 20 to 30% too narrow, by our tests.", "With spin–orbit coupling a gap in r²SCAN is usually too narrow, so it needn't be nearer the real one than the gap without."], "caution": "Some of these results are doubtful; see the notes after them.", "values": {"net_doping_per_cm3": [1e+18, 1e+19, 1e+20, 1e+21], "seebeck_coefficient_microvolt_per_K": {"300 K": [-243, -87, -24, null], "600 K": [-333, -153, -47, null], "900 K": [-389, -202, -71, null]}, "seebeck_coefficient_with_scattering_by_density_of_states_microvolt_per_K": {"300 K": [-194, -53, -6, null], "600 K": [-278, -104, -13, null], "900 K": [-329, -144, -22, null]}, "seebeck_coefficient_by_axis_microvolt_per_K": {"a": {"300 K": [-243, -88, -24, null], "600 K": [-333, -154, -47, null], "900 K": [-389, -202, -71, null]}, "c": {"300 K": [-243, -87, -23, null], "600 K": [-333, -153, -46, null], "900 K": [-388, -201, -70, null]}}, "conductivity_over_relaxation_time_1e18_per_ohm_m_s": {"300 K": [0.19, 1.8, 13, null], "600 K": [0.18, 1.7, 12, null], "900 K": [0.17, 1.6, 12, null]}, "conductivity_over_relaxation_time_by_axis_1e18_per_ohm_m_s": {"a": {"300 K": [0.19, 1.8, 13, null], "600 K": [0.18, 1.7, 12, null], "900 K": [0.17, 1.6, 12, null]}, "c": {"300 K": [0.2, 1.8, 13, null], "600 K": [0.18, 1.7, 13, null], "900 K": [0.17, 1.6, 12, null]}}, "undoped_seebeck_coefficient_microvolt_per_K": {"900 K": -698}, "undoped_seebeck_coefficient_with_scattering_by_density_of_states_microvolt_per_K": {"900 K": -988}, "undoped_seebeck_coefficient_by_axis_microvolt_per_K": {"a": {"900 K": -708}, "c": {"900 K": -679}}, "undoped_conductivity_over_relaxation_time_1e18_per_ohm_m_s": {"900 K": 7.2e-05}, "undoped_conductivity_over_relaxation_time_by_axis_1e18_per_ohm_m_s": {"a": {"900 K": 7.2e-05}, "c": {"900 K": 7.4e-05}}, "undoped_carriers_of_each_sign_per_cm3": {"900 K": 370000000000000.0}, "fermi_level_above_the_conduction_band_bottom_eV": {"300 K": [0.0, 0.11, 0.45, null], "600 K": [-0.07, 0.09, 0.44, null], "900 K": [-0.15, 0.05, 0.42, null]}, "conductivity_mass_in_electron_masses": {"300 K": [0.15, 0.16, 0.22, null], "600 K": [0.16, 0.17, 0.23, null], "900 K": [0.17, 0.18, 0.23, null]}, "seebeck_mass_in_electron_masses": {"300 K": [0.14, 0.14, 0.17, null], "600 K": [0.14, 0.15, 0.17, null], "900 K": [0.15, 0.15, 0.17, null]}, "highest_power_factor_over_relaxation_time_1e10_W_per_m_K2_s": {"300 K": 1.5, "600 K": 4.0, "900 K": 7.2}, "doping_at_that_power_factor_per_cm3": {"300 K": 4e+18, "600 K": 1e+19, "900 K": 3e+19}, "seebeck_coefficient_at_that_power_factor_microvolt_per_K": {"300 K": -133, "600 K": -136, "900 K": -136}, "gap_of_these_bands_eV": 1.76}, "structure": {"cell": {"a": 5.711, "c": 11.396}, "sites": [["Zn", "8i", 0.2302, 0.2302, 0.3737], ["Te", "2a", 0, 0, 0], ["Se", "4d", 0, 0.5, 0.25], ["S", "2b", 0, 0, 0.5]], "relaxed_in": "r²SCAN", "starting_structure": "a calculated one from the Alexandria database"}, "ground_state": {"method": "r²SCAN", "program": "dft", "energy_above_hull_meV_per_atom": 22, "magnetic_order": "none"}, "notes_on_the_results": {"notes": ["The bands have a gap of 1.76 eV, against a gap of 1.88 eV without spin–orbit coupling.", "Within 0.3 eV of their bottom, the conduction bands have minima at Γ (one valley).", "The undoped values hang on the gap, and the coefficient above all on the assumption that electrons and holes have the same relaxation time. At 900 K they hold only for a perfect crystal, since a real one's defects can outnumber so few carriers. At 900 K the coefficient can be tens of μV/K off, since the sums count no state over 18 kT from the Fermi level. At 300 and 600 K the gap is too wide for the sums to give them.", "A null Seebeck coefficient at one doping is where the Fermi level would lie over 0.5 eV beyond the gap, which wasn't calculated."], "on_the_method": {"known_error": "In our only tests with gaps over 1 eV in r²SCAN, on three oxides and TiCoSb, whose gaps reach 2.2 eV, it fell short of all 14 measured coefficients, typically by a third."}}, "run_times": {"this_property": ["r²SCAN+SOC single point with band energies, 4 runs (8 atoms, 75 k-points): from 13 s (bands at 19 k-points) to 20 s (bands at 60 k-points) on 16 vCPUs (AMD EPYC), summing to 66 s.", "BoltzTraP2, band interpolation and Boltzmann transport (8 atoms, 8 bands, 109 irreducible k-points): 6 s on 4 vCPUs (Intel Xeon).", "BoltzTraP2, band interpolation and search for valleys (8 atoms, 8 bands, 109 irreducible k-points): 6 s on 4 vCPUs (Intel Xeon).", "Together these used 18 vCPU-minutes."]}}